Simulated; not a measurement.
{"formula": "LiYPtGe2", "space_group": "I-4m2", "property": "relaxed structure and formation energy", "method": {"name": "r²SCAN", "program": "dft", "known_error": "On alloys and other crystals with few anions or none in our tests, it missed measured formation enthalpies by 0.05 eV per atom and volumes by 1.5% on average. Its competing phases and elements may have used any of our builds. Put on one zero, their energies agreed within 0.13 meV per atom in nine of ten, but about one magnetic run in fifty ended in another state."}, "notes": ["A learned potential took the relaxation's first steps, and DFT finished it. No distortion of lower symmetry was looked for, except any that an order of spins or orbitals brings, so the crystal may be unstable against one.", "The values with spin–orbit coupling rest on a further run, with no atom moved. All the others leave it out.", "The hull is built from a list of measured and predicted phases of these elements, in the same method. Most of those were relaxed by a learned potential and then loosely by DFT, which in a few left the potential's cell as it was.", "In our tests the cohesive energies of 22 transition metals missed by 0.4 eV per atom on average, and a compound carries its elements' errors in proportion.", "The states at the Fermi level are averaged over about 0.1 eV.", "Our list of phases has no other structure of this formula, so none was compared."], "values": {"formation_energy_eV_per_atom": -0.885, "energy_above_hull_meV_per_atom": 0, "cohesive_energy_eV_per_atom": 4.71, "band_gap_eV": 0.0, "states_at_fermi_level_per_eV_per_atom": 0.29, "unenhanced_sommerfeld_coefficient_mJ_per_K2_per_mol_of_atoms": 0.69, "density_g_per_cm3": 8.21, "volume_Å3_per_atom": 17.65, "magnetic_order": "none", "formation_energy_with_spin_orbit_eV_per_atom": -0.877, "band_gap_with_spin_orbit_eV": 0.0, "states_at_fermi_level_with_spin_orbit_per_eV_per_atom": 0.29, "dimensions_of_bonding": 3, "is_polar": false, "nearest_neighbours_Å": {"Ge–Ge": 2.44, "Li–Ge": 2.5, "Pt–Ge": 2.5, "Y–Ge": 3.12}, "neighbours": {"Li": "4 Ge at 2.50 Å, 4 Pt at 2.87 Å and 4 Y at 3.36 Å", "Y": "8 Ge at 3.12 Å, 4 Li at 3.36 Å and 4 Pt at 3.36 Å", "Pt": "4 Ge at 2.50 Å, 4 Li at 2.87 Å and 4 Y at 3.36 Å", "Ge": "1 Ge at 2.44 Å, 2 Li at 2.50 Å, 2 Pt at 2.50 Å and 4 Y at 3.12 Å"}, "lowest_mixture_of_other_formulas": [{"formula": "YPtGe", "space_group": "Pmmn", "share_of_atoms": 0.6, "formation_energy_eV_per_atom": -1.237, "structure_is_by_analogy": true}, {"formula": "LiGe", "space_group": "I4_1/a", "share_of_atoms": 0.4, "formation_energy_eV_per_atom": -0.302, "structure_is_from": "the Materials Project"}], "energy_above_that_mixture_meV_per_atom": -22}, "structure": {"cell": {"a": 4.057, "c": 10.725}, "sites": [["Li", "2a", 0, 0, 0], ["Y", "2c", 0, 0.5, 0.25], ["Pt", "2b", 0, 0, 0.5], ["Ge", "4f", 0, 0.5, 0.6363]], "relaxed_in": "r²SCAN", "before_relaxation": {"source": "a calculated one from the Alexandria database", "space_group": "I-4m2", "cell": {"a": 4.079, "c": 10.82}, "sites": [["Li", "2a", 0, 0, 0], ["Y", "2c", 0, 0.5, 0.25], ["Pt", "2b", 0, 0, 0.5], ["Ge", "4f", 0, 0.5, 0.6362]]}}, "notes_on_the_results": {"notes": ["The formation energy is relative to bcc Li, hcp Y (ferromagnetic in r²SCAN, unlike the real metal; the moments lower that metal by about 40 meV per Y atom), fcc Pt and diamond Ge.", "The relaxed crystal is itself among the listed phases, one from Alexandria.", "No lower state came from starting with parallel or opposed spins.", "Its electrons could fill whole bands, but these overlap the next by at least 1.99 eV."]}, "run_times": {"relaxation_and_ground_state": ["The learned potential PET-MAD, first guess at the structure, which DFT may not use (5 atoms): 24 s on 4 vCPUs (Intel Xeon).", "r²SCAN single point, 10 runs: from 7 s (5 atoms, 400 k-points, light settings) to 33 s (10 atoms, 200 k-points, spin-polarised, light settings) on 4 vCPUs (Intel Xeon), summing to 2.7 min.", "r²SCAN single point (10 atoms, 288 k-points, spin-polarised, light settings): 19 s on 16 vCPUs (Intel Xeon).", "r²SCAN relaxation (5 atoms, 512 k-points, 5 steps): 23 s on 4 vCPUs (Intel Xeon).", "r²SCAN single point with band energies (5 atoms, 512 k-points, bands at 210 k-points): 29 s on 4 vCPUs (Intel Xeon).", "r²SCAN single point with density of states (5 atoms, 243 k-points, 1,944-point k-mesh for the density of states): 23 s on 4 vCPUs (Intel Xeon).", "r²SCAN+SOC single point with density of states (5 atoms, 243 k-points, 1,944-point k-mesh for the density of states): 15 s on 16 vCPUs (Intel Xeon).", "Together these used 26 vCPU-minutes."]}}